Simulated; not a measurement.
{"formula": "CuAlGeSe4", "space_group": "I-4", "property": "Seebeck coefficient against doping and temperature", "of": {"carriers": "holes"}, "method": {"name": "Boltzmann equation at a constant relaxation time, on r²SCAN's bands with spin–orbit coupling", "program": "The DFT code and BoltzTraP2 26.3.1", "known_error": "In our only tests with gaps over 1 eV in r²SCAN, on three oxides and TiCoSb, whose gaps reach 2.2 eV, it fell short of all 14 measured coefficients, typically by a third."}, "notes": ["BoltzTraP2 interpolated the bands from 347 k-points that symmetry leaves distinct, and misses further points near the edges by about 1 meV.", "Each mass is that of one parabolic band with as many holes and the same conductivity or Seebeck coefficient.", "The values without an axis are for grains of all orientations side by side.", "While one sign of carrier conducts, the coefficient depends on how the relaxation time changes with energy, and not on its length. The second set of values has scattering in proportion to the density of states, which in doped crystals missed measurements by more, nearly always falling short, and sometimes had the wrong sign.", "Doping only moves the Fermi level in the static crystal's bands, which is crude at 10²¹ per cm³. Phonon drag and polarons are left out, and whether the crystal can be so doped or so heated isn't calculated.", "The remaining notes are on the crystal's structure and ground state.", "r²SCAN puts Cu's and Ag's filled d levels too high, so such a compound's gap is typically 0.6 to 1.1 eV too narrow, and can close."], "caution": "Some of these results are doubtful; see the notes after them.", "values": {"net_doping_per_cm3": [1e+18, 1e+19, 1e+20, 1e+21], "seebeck_coefficient_microvolt_per_K": {"300 K": [588, 396, 233, 111], "600 K": [743, 545, 351, 175], "900 K": [763, 600, 403, 211]}, "seebeck_coefficient_with_scattering_by_density_of_states_microvolt_per_K": {"300 K": [416, 227, 89, 35], "600 K": [590, 393, 209, 77], "900 K": [553, 484, 291, 123]}, "seebeck_coefficient_by_axis_microvolt_per_K": {"a": {"300 K": [586, 394, 232, 110], "600 K": [741, 543, 350, 174], "900 K": [766, 599, 402, 212]}, "c": {"300 K": [595, 402, 238, 115], "600 K": [748, 550, 356, 178], "900 K": [756, 600, 403, 210]}}, "conductivity_over_relaxation_time_1e18_per_ohm_m_s": {"300 K": [0.027, 0.27, 2.5, 22], "600 K": [0.021, 0.21, 2.0, 18], "900 K": [0.016, 0.16, 1.6, 14]}, "conductivity_over_relaxation_time_by_axis_1e18_per_ohm_m_s": {"a": {"300 K": [0.031, 0.3, 2.8, 24], "600 K": [0.023, 0.23, 2.3, 20], "900 K": [0.018, 0.18, 1.7, 16]}, "c": {"300 K": [0.02, 0.2, 1.9, 17], "600 K": [0.016, 0.16, 1.6, 14], "900 K": [0.013, 0.13, 1.2, 11]}}, "undoped_seebeck_coefficient_microvolt_per_K": {"600 K": -535, "900 K": -360}, "undoped_seebeck_coefficient_with_scattering_by_density_of_states_microvolt_per_K": {"600 K": -924, "900 K": -652}, "undoped_seebeck_coefficient_by_axis_microvolt_per_K": {"a": {"600 K": -469, "900 K": -330}, "c": {"600 K": -672, "900 K": -428}}, "undoped_conductivity_over_relaxation_time_1e18_per_ohm_m_s": {"600 K": 3.6e-05, "900 K": 0.0049}, "undoped_conductivity_over_relaxation_time_by_axis_1e18_per_ohm_m_s": {"a": {"600 K": 3.6e-05, "900 K": 0.0051}, "c": {"600 K": 3.5e-05, "900 K": 0.0046}}, "undoped_carriers_of_each_sign_per_cm3": {"600 K": 470000000000000.0, "900 K": 8.4e+16}, "fermi_level_below_the_valence_band_top_eV": {"300 K": [-0.09, -0.03, 0.04, 0.14], "600 K": [-0.28, -0.16, -0.04, 0.11], "900 K": [-0.5, -0.32, -0.14, 0.05]}, "conductivity_mass_in_electron_masses": {"300 K": [1.0, 1.1, 1.1, 1.3], "600 K": [1.4, 1.4, 1.4, 1.6], "900 K": [1.8, 1.8, 1.8, 2.0]}, "seebeck_mass_in_electron_masses": {"300 K": [2.1, 2.2, 2.7, 4.1], "600 K": [3.4, 3.5, 3.5, 3.8], "900 K": [3.5, 3.5, 3.5, 3.5]}, "highest_power_factor_over_relaxation_time_1e10_W_per_m_K2_s": {"300 K": 27, "600 K": 55, "900 K": 64}, "doping_at_that_power_factor_per_cm3": {"300 K": 1e+21, "600 K": 1e+21, "900 K": 1e+21}, "seebeck_coefficient_at_that_power_factor_microvolt_per_K": {"300 K": 111, "600 K": 175, "900 K": 211}, "gap_of_these_bands_eV": 1.28}, "structure": {"cell": {"a": 5.526, "c": 10.735}, "sites": [["Cu", "2a", 0, 0, 0], ["Al", "2c", 0, 0.5, 0.25], ["Ge", "2b", 0, 0, 0.5], ["Se", "8g", 0.2359, 0.2582, 0.6312]], "relaxed_in": "r²SCAN", "starting_structure": "a calculated one from the Materials Project"}, "ground_state": {"method": "r²SCAN", "program": "dft", "energy_above_hull_meV_per_atom": 0, "magnetic_order": "none"}, "notes_on_the_results": {"notes": ["The undoped crystal's own electrons and holes change the coefficient by 10 μV/K or more up to 10¹⁸ per cm³ at 900 K, and the second set's often at heavier doping and lower temperature too. Those values hang on the gap, and on giving electrons and holes the same relaxation time. r²SCAN usually makes a gap too narrow. HSE06 gives these bands a gap of 1.95 eV.", "The bands have a gap of 1.28 eV, against a gap of 1.34 eV without spin–orbit coupling.", "Within 0.3 eV of their top, the valence bands have maxima at Γ (one valley), at Γ (one valley, 0.06 eV lower) and at Γ (one valley, 0.23 eV lower).", "The undoped values hang on the gap, and the coefficient above all on the assumption that electrons and holes have the same relaxation time. At 600 and 900 K they hold only for a perfect crystal, since a real one's defects can outnumber so few carriers. At 600 K the coefficient can be tens of μV/K off, since the sums count no state over 18 kT from the Fermi level. At 300 K the gap is too wide for the sums to give them.", "The highest power factor is sought among the dopings of 10¹⁷ to 10²¹ per cm³ that give the coefficient the carriers' own sign, and leave the Fermi level within 0.5 eV of the gap. At 300, 600 and 900 K it is still rising at one of those limits."]}, "run_times": {"this_property": ["r²SCAN+SOC single point with band energies, 3 runs (7 atoms, 4×4×4 k-mesh): from 13 s (bands at 39 k-points) to 42 s (bands at 184 k-points) on 16 vCPUs (AMD EPYC), summing to 87 s.", "BoltzTraP2, band interpolation and Boltzmann transport (7 atoms, 16 bands, 347 irreducible k-points): 6 s on 4 vCPUs (Intel Xeon).", "BoltzTraP2, band interpolation and search for valleys (7 atoms, 16 bands, 347 irreducible k-points): 3 s on 4 vCPUs (Intel Xeon).", "Together these used 24 vCPU-minutes."]}}